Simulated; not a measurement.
{"formula": "Zr2ZnAl2", "space_group": "C2/m", "property": "plasma frequency and Fermi velocity", "method": {"name": "r²SCAN", "program": "The DFT code and BoltzTraP2 26.3.1", "known_error": "In our tests on 28 metals, its plasma frequencies missed the measured ones by 13% in the median and were mostly too high, most of all in the magnets Fe and FeSn, at 1.7 and 2.6 times the measured."}, "notes": ["BoltzTraP2 interpolated the bands from 884 irreducible k-points. The sums over the Fermi surface are at 300 K, without spin–orbit coupling. The plasma frequency is Drude's, unscreened. All electrons are taken to have one mean free path λ, which isn't calculated. Correlations that make electrons heavier are left out."], "structure": {"cell": {"a": 10.189, "b": 4.096, "c": 9.897, "beta": 116.24}, "sites": [["Zr", "4i", 0.0011, 0, 0.3261], ["Zr", "4i", 0.1823, 0, 0.1024], ["Zn", "4i", 0.2856, 0, 0.6681], ["Al", "4i", 0.356, 0, 0.4353], ["Al", "4i", 0.4676, 0, 0.1127]], "relaxed_in": "r²SCAN", "starting_structure": "a calculated one from the Alexandria database"}, "values": {"plasma_frequency_eV": 2.69, "rms_fermi_velocity_1e5_m_per_s": 2.8, "resistivity_times_mean_free_path_1e-16_ohm_m2": 21.3, "lowest_plasma_frequency_eV": 2.19, "highest_plasma_frequency_eV": 3.21, "resistivity_times_mean_free_path_along_best_axis_1e-16_ohm_m2": 15.5, "resistivity_times_mean_free_path_along_worst_axis_1e-16_ohm_m2": 32.9}, "ground_state": {"method": "r²SCAN", "program": "dft", "energy_above_hull_meV_per_atom": 53, "magnetic_order": "none"}, "notes_on_the_results": {"notes": ["The plasma frequency is 3.21 eV at 2° from the normal to the ab plane, 2.58 at 2° from a and 2.19 along b, with a root mean square of 2.69. On their own k-mesh, these sums have 0.65 states per eV and atom at the Fermi level.", "The resistivity times λ is 15.5 × 10⁻¹⁶ Ω m² at 9° from the normal to the ab plane, 21.8 at 9° from a and 32.9 along b, with a harmonic mean of 21.3."]}, "run_times": {"this_property": ["r²SCAN single point with band energies, 5 runs (10 atoms, 288 k-points): from 10 s (bands at 134 k-points) to 20 s (bands at 884 k-points) on 16 vCPUs (AMD EPYC), summing to 72 s.", "BoltzTraP2, band interpolation and Boltzmann transport, 3 runs (10 atoms, 7 bands): from 3 s (134 irreducible k-points) to 5 s (884 irreducible k-points) on 4 vCPUs (Intel Xeon), summing to 11 s.", "Together these used 20 vCPU-minutes."]}}